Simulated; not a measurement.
{"formula": "SrCaMgAsP", "space_group": "Cmc2_1", "property": "spontaneous polarisation and its reversal", "method": {"name": "r²SCAN+rVV10, by the Berry phase along a path from a relaxed non-polar structure, at 0 K", "program": "The DFT code, with our own scripts for that structure, the path, the branch and the barrier", "known_error": "In our tests on 22 ferroelectric phases, the polarisation at 0 K was typically 28% from the one measured at finite temperature and usually too high, by half or more in all five with barriers under 5 meV per atom. At worst it was 6.6 times the measured one in SrBi₂Ta₂O₉ and 3.5 times in Sn₂P₂S₆, or 1.9 and 2.3 times other published values, which we took up only after seeing those misses. No measurement tests the barrier or the field."}, "notes": ["The polarisation is the change from the reference, a non-polar structure halfway to the reversed crystal, on the one branch that the Berry phase follows over 6 points of a path from there to the crystal, which are interpolated and not relaxed. It is the charge that this route carries, and one that moves other atoms, or turns whole molecules, can give another size or the opposite sign.", "The reference was relaxed with its symmetry held, and is given with its own axes, origin and order of sites.", "The shifts of the crystal's sites run from the reference to the crystal, and are measured from the mean of the As atoms.", "The reference is the top of the path. Another route could be easier.", "The ideal field comes from the path's steepest slope of the energy against the polarisation, with the whole crystal turning over at once. Real crystals switch at far lower fields, by moving the walls between domains, if they don't break down first.", "The search went on to far references, which take a large shear, or a shift of over 1.2 Å for some atom or 0.56 Å as a root mean square.", "References were sought only in the crystal's primitive cell. An antipolar order that needs a larger cell wasn't tried, and could lie far lower, even below the crystal.", "The remaining notes are on the crystal's structure and ground state.", "The gap in r²SCAN+rVV10 is typically 20 to 30% too narrow, by our tests."], "structure": {"cell": {"a": 4.328, "b": 16.911, "c": 6.91}, "sites": [["Sr", "4a", 0, 0.1967, 0], ["Ca", "4a", 0, 0.0266, 0.2957], ["Mg", "4a", 0, 0.4052, 0.1354], ["As", "4a", 0, 0.1697, 0.5337], ["P", "4a", 0, 0.4443, 0.5052]], "relaxed_in": "r²SCAN+rVV10", "starting_structure": "a calculated one from the Open Quantum Materials Database"}, "values": {"spontaneous_polarisation_μC_per_cm2": 20.9, "switching_barrier_upper_bound_meV_per_atom": 59.8, "polar_well_depth_upper_bound_meV_per_atom": 59.8, "ideal_switching_field_upper_bound_MV_per_cm": 29.5, "its_components_along_the_axes_μC_per_cm2": {"c": 20.9}, "quanta_between_branches_μC_per_cm2": {"c": 43.8}, "shifts_along_the_polarisation_Å": {"Sr": -0.23, "Ca": 0.08, "Mg": 0.7, "As": 0.0, "P": -0.2}, "reference_band_gap_eV": 0.41, "reference_energy_above_the_crystal_meV_per_atom": 59.8, "reference_structure": {"space_group": "Cmcm", "cell": {"a": 4.426, "b": 16.873, "c": 6.719}, "sites": [["Sr", "4c", 0, 0.1934, 0.25], ["Ca", "4a", 0, 0, 0], ["Mg", "4c", 0, 0.4046, 0.25], ["As", "4c", 0, 0.8314, 0.25], ["P", "4c", 0, 0.5583, 0.25]]}}, "ground_state": {"method": "r²SCAN+rVV10", "program": "dft", "energy_above_hull_meV_per_atom": 1, "magnetic_order": "none"}, "notes_on_the_results": {"notes": ["The path has a gap at every point that was calculated.", "A far one, in space group C2/c, lies 495 meV per atom above the crystal. It gives no polarisation, since it has no gap, or one under 0.15 eV, in r²SCAN+rVV10 (whose gaps are usually too narrow)."]}, "run_times": {"this_property": ["r²SCAN+rVV10 relaxation (10 atoms, 48 k-points, 7 steps): 21 s on 4 vCPUs (Intel Xeon).", "r²SCAN+rVV10 relaxation, 3 runs (10 atoms): from 8 s (120 k-points, 2 steps) to 22 s (48 k-points, 16 steps) on 16 vCPUs (Intel Xeon), summing to 45 s.", "r²SCAN+rVV10 single point (10 atoms, 162 k-points): 21 s on 4 vCPUs (Intel Xeon).", "r²SCAN+rVV10 single point (10 atoms, 320 k-points): 15 s on 16 vCPUs (Intel Xeon).", "r²SCAN+rVV10 single point with band energies (10 atoms, 135 k-points, bands at 99 k-points): 10 s on 16 vCPUs (Intel Xeon).", "r²SCAN+rVV10 single point with band energies (10 atoms, 135 k-points, bands at 15 k-points): 21 s on 4 vCPUs (Intel Xeon).", "r²SCAN+rVV10 single point with Berry-phase polarisation, 6 runs (10 atoms, 320 k-points): 8 to 17 s each on 16 vCPUs, summing to 67 s.", "Together these used 41 vCPU-minutes."]}}